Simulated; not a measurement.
{"material": "amorphous Ti₀.₈Al₀.₂O₁.₉ on monolayer MoSe₂", "family": "amorphous insulators on monolayer channels", "design": {"channel": "MoSe2", "host": "Ti", "guest": "Al", "share": 0.2, "nitrogen": 0}, "what": "one cell of amorphous Ti₀.₈Al₀.₂O₁.₉", "formula": "Al8Ti32O76", "method": "Quenched from the melt with the learned potential PET-MAD, which also gave the vibrations, and relaxed with its cell in r²SCAN (our DFT code). The gap with vibrations is from one snapshot, so its difference from the gap at rest is noisy. A gap is at Γ. It passes over one filled level for every 20 anions, and up to as many empty ones that are spread over fewer than ten atoms. The number of empty levels that are passed over is 3 in r²SCAN, 3 in HSE06, and in dielectric-dependent PBE0 3 at rest and 4 in the snapshot. So those four gaps may not all end on the same level. With 3 empty levels passed over in each, and the same filled ones, the gaps would be 3.34, 4.57, 5.30 and 4.98 eV. Our DFT code is version 0.2.0, and VASP is version 6.6.1, in our patched build r10. PET-MAD gives forces in two ways, as the gradient of its energy and by a quicker direct prediction, which needn't agree with it. This cell was quenched with the gradient, and the glasses in the method's own check against measurements with the direct forces. The optical permittivity is from r²SCAN in VASP.", "check_against_measurements": {"summary": "This method failed its check, against 20 barriers for holes by photoemission on MoS₂ and WS₂ of one or more layers. A change of insulator was 1.31 eV off (root mean square), where 0.5 was allowed and predicting no change gives 1.28. The values were 1.0 eV off, and the worst, one each of TiO₂ and ZnO, 2.5 eV. Three changes of channel on silica were 0.95 eV off, against 0.57. Six conduction edges by internal photoemission were from 0.4 eV too low to 1.4 eV too high. These figures are from before hydrogen was tethered to the anions in the melt. The channel's gap, which the barrier for electrons subtracts, is unchecked, as are the density, the permittivity and the bonds.", "properties": {}}, "caveats": ["By our own rule, a cell is partly crystallised if its cations' strongest Bragg peak is over half a perfect crystal's. Glassy ones have 0.15 to 0.4 of it, and some lie between.", "The hybrid's gaps of these glasses can miss those of real films by about 2 eV either way. Silica's is 9.9 eV against a measured 8.9 (Afanas'ev and Stesmans, 2000)."], "quench_ps": 13.8, "partly_crystallised": false, "density_g_cm3": 3.129, "optical_permittivity_zz": 4.07, "gap_ev": {"r2scan": 3.338, "hse06": 4.569, "dielectric_dependent_pbe0": 5.297, "dielectric_dependent_pbe0_with_vibrations": 5.043}, "cations": {"Al": {"anions_around": 4.625, "median_bond_angstrom": 1.811}, "Ti": {"anions_around": 5.188, "median_bond_angstrom": 1.902}}, "largest_force_left_ev_angstrom": 0.042, "structure_from_learned_potential": {"lattice_angstrom": [[11.818, 0.0, 0.0], [0.0, 11.818, 0.0], [0.0, 0.0, 11.818]], "sites_fractional": [["O", 0.8065, 0.1049, 0.2239], ["O", 0.4756, 0.6004, 0.852], ["O", 0.1488, 0.3031, 0.1505], ["O", 0.3058, 0.8774, 0.8136], ["O", 0.715, 0.0483, 0.9161], ["O", 0.2071, 0.8812, 0.3066], ["O", 0.5399, 0.3228, 0.6676], ["Ti", 0.8227, 0.7682, 0.7097], ["O", 0.6618, 0.4428, 0.8114], ["O", 0.472, 0.7628, 0.6717], ["O", 0.0067, 0.5528, 0.9362], ["O", 0.0572, 0.0736, 0.8599], ["O", 0.5093, 0.5519, 0.5885], ["O", 0.4583, 0.034, 0.6967], ["Ti", 0.771, 0.7639, 0.3623], ["O", 0.8935, 0.8234, 0.5874], ["Ti", 0.1995, 0.9354, 0.447], ["Ti", 0.952, 0.6926, 0.9305], ["O", 0.1191, 0.8838, 0.6992], ["O", 0.8914, 0.7256, 0.0781], ["O", 0.4409, 0.9092, 0.138], ["Ti", 0.1091, 0.3444, 0.2995], ["Ti", 0.4169, 0.0665, 0.0922], ["Ti", 0.5809, 0.5853, 0.2304], ["Ti", 0.3718, 0.4824, 0.3773], ["O", 0.645, 0.5102, 0.3801], ["Ti", 0.5285, 0.1722, 0.6295], ["O", 0.7279, 0.4438, 0.5854], ["O", 0.5845, 0.0552, 0.1018], ["Al", 0.0262, 0.4559, 0.8259], ["Ti", 0.8772, 0.4348, 0.5996], ["Ti", 0.29, 0.352, 0.1259], ["O", 0.1148, 0.6157, 0.4908], ["O", 0.807, 0.1012, 0.4978], ["O", 0.9769, 0.24, 0.3029], ["O", 0.5156, 0.6441, 0.1022], ["Al", 0.4252, 0.3945, 0.594], ["O", 0.7203, 0.5668, 0.1663], ["O", 0.8908, 0.2689, 0.5918], ["O", 0.2668, 0.0734, 0.438], ["Ti", 0.518, 0.4029, 0.8221], ["O", 0.1043, 0.4818, 0.6992], ["Al", 0.2539, 0.819, 0.6816], ["O", 0.9071, 0.5775, 0.5533], ["O", 0.1519, 0.1273, 0.6408], ["Al", 0.8208, 0.1566, 0.6628], ["O", 0.5172, 0.4403, 0.9861], ["O", 0.7135, 0.6453, 0.6902], ["O", 0.6985, 0.8716, 0.7217], ["Ti", 0.2231, 0.813, 0.9419], ["Ti", 0.2352, 0.1915, 0.5279], ["Ti", 0.5854, 0.9039, 0.1662], ["Al", 0.4286, 0.6183, 0.709], ["O", 0.2936, 0.0867, 0.1805], ["O", 0.9321, 0.4059, 0.4443], ["O", 0.6708, 0.8375, 0.0347], ["O", 0.5764, 0.1537, 0.4883], ["Ti", 0.9827, 0.5683, 0.4153], ["O", 0.3096, 0.4733, 0.0422], ["O", 0.6006, 0.9346, 0.5314], ["Ti", 0.1925, 0.5575, 0.6056], ["Ti", 0.0673, 0.0235, 0.7168], ["O", 0.3788, 0.0601, 0.9492], ["O", 0.6737, 0.149, 0.706], ["O", 0.5459, 0.2548, 0.8802], ["O", 0.8871, 0.4444, 0.7612], ["Ti", 0.4172, 0.5881, 0.9949], ["Al", 0.9447, 0.1397, 0.1895], ["O", 0.2759, 0.6664, 0.6879], ["O", 0.6044, 0.9804, 0.3022], ["O", 0.6881, 0.7093, 0.4741], ["O", 0.085, 0.7657, 0.9075], ["O", 0.5369, 0.4327, 0.2064], ["Ti", 0.6516, 0.5699, 0.5355], ["O", 0.8977, 0.6782, 0.3461], ["Al", 0.6897, 0.1497, 0.1547], ["O", 0.5401, 0.9042, 0.8466], ["Ti", 0.8758, 0.2572, 0.4277], ["O", 0.2829, 0.8573, 0.5437], ["O", 0.7994, 0.9122, 0.4009], ["Ti", 0.9032, 0.9592, 0.5172], ["O", 0.3667, 0.2469, 0.5881], ["O", 0.198, 0.9082, 0.0533], ["O", 0.1625, 0.293, 0.438], ["O", 0.9084, 0.6576, 0.7763], ["O", 0.6001, 0.2452, 0.2274], ["Ti", 0.6639, 0.0266, 0.4334], ["O", 0.3908, 0.4572, 0.7309], ["O", 0.9156, 0.0369, 0.6668], ["Ti", 0.9799, 0.2003, 0.9079], ["O", 0.305, 0.478, 0.5234], ["Ti", 0.7466, 0.6921, 0.0788], ["O", 0.9439, 0.1917, 0.0514], ["O", 0.31, 0.6986, 0.9869], ["O", 0.7583, 0.6209, 0.9381], ["O", 0.6937, 0.2465, 0.0337], ["O", 0.7405, 0.2992, 0.3864], ["Ti", 0.1828, 0.9784, 0.188], ["Ti", 0.5531, 0.3214, 0.0739], ["Ti", 0.6031, 0.357, 0.3428], ["Ti", 0.6964, 0.8996, 0.889], ["O", 0.8386, 0.8321, 0.8635], ["Al", 0.4139, 0.9814, 0.8328], ["O", 0.059, 0.3223, 0.8765], ["O", 0.4751, 0.375, 0.4353], ["O", 0.0449, 0.9693, 0.4732], ["O", 0.6697, 0.7631, 0.2376], ["O", 0.4395, 0.6018, 0.3271], ["O", 0.8435, 0.2104, 0.8166], ["Ti", 0.5504, 0.8882, 0.6735], ["Ti", 0.6943, 0.1911, 0.8747], ["O", 0.4153, 0.2492, 0.0897], ["O", 0.0479, 0.0365, 0.2041], ["Ti", 0.7707, 0.55, 0.8022], ["O", 0.2864, 0.4041, 0.2745], ["O", 0.0639, 0.4864, 0.3006]]}, "structure_after_r2scan": {"lattice_angstrom": [[11.63, 0.271, 0.165], [0.271, 11.397, -0.055], [0.165, -0.055, 11.873]], "sites_fractional": [["O", 0.8044, 0.1105, 0.2202], ["O", 0.4814, 0.5904, 0.8392], ["O", 0.1675, 0.3089, 0.1642], ["O", 0.3009, 0.9185, 0.7992], ["O", 0.7013, 0.0591, 0.9231], ["O", 0.2247, 0.8634, 0.2885], ["O", 0.5575, 0.3272, 0.6461], ["Ti", 0.8192, 0.7596, 0.7169], ["O", 0.6716, 0.3929, 0.8326], ["O", 0.4518, 0.7766, 0.6739], ["O", 0.0279, 0.5509, 0.9314], ["O", 0.0747, 0.0524, 0.8654], ["O", 0.5178, 0.5494, 0.5894], ["O", 0.4705, 0.0468, 0.7038], ["Ti", 0.7387, 0.7731, 0.3564], ["O", 0.9089, 0.8088, 0.6012], ["Ti", 0.2182, 0.9242, 0.4285], ["Ti", 0.9393, 0.6825, 0.9354], ["O", 0.1325, 0.8488, 0.7254], ["O", 0.8615, 0.6876, 0.082], ["O", 0.4386, 0.9236, 0.1548], ["Ti", 0.1085, 0.3495, 0.3054], ["Ti", 0.4133, 0.0998, 0.1071], ["Ti", 0.5148, 0.6211, 0.2123], ["Ti", 0.3747, 0.4936, 0.3701], ["O", 0.6619, 0.4881, 0.4114], ["Ti", 0.5512, 0.1725, 0.6189], ["O", 0.7497, 0.4472, 0.6332], ["O", 0.5835, 0.0726, 0.1354], ["Al", 0.037, 0.4467, 0.8245], ["Ti", 0.9132, 0.4362, 0.6115], ["Ti", 0.2994, 0.3842, 0.1445], ["O", 0.0998, 0.6216, 0.4789], ["O", 0.8335, 0.0974, 0.5027], ["O", 0.9968, 0.2217, 0.3054], ["O", 0.4493, 0.6717, 0.087], ["Al", 0.4285, 0.3945, 0.5838], ["O", 0.6414, 0.5274, 0.131], ["O", 0.916, 0.2664, 0.6065], ["O", 0.2972, 0.0589, 0.4283], ["Ti", 0.51, 0.392, 0.8169], ["O", 0.0812, 0.4781, 0.6785], ["Al", 0.2876, 0.8164, 0.6781], ["O", 0.8707, 0.5738, 0.5328], ["O", 0.175, 0.1044, 0.6359], ["Al", 0.8439, 0.1546, 0.6779], ["O", 0.4894, 0.4313, 0.9765], ["O", 0.7006, 0.652, 0.7001], ["O", 0.7019, 0.8893, 0.7226], ["Ti", 0.1884, 0.8351, 0.9037], ["Ti", 0.2557, 0.1777, 0.5224], ["Ti", 0.5834, 0.9103, 0.1687], ["Al", 0.4296, 0.6149, 0.7018], ["O", 0.2767, 0.0918, 0.1807], ["O", 0.9781, 0.3986, 0.461], ["O", 0.6595, 0.8337, 0.0355], ["O", 0.6085, 0.1822, 0.4645], ["Ti", 0.9688, 0.5728, 0.4028], ["O", 0.2834, 0.4932, 0.0378], ["O", 0.6073, 0.978, 0.5454], ["Ti", 0.1818, 0.5639, 0.5924], ["Ti", 0.0925, 0.0049, 0.7215], ["O", 0.3897, 0.084, 0.9629], ["O", 0.6923, 0.1543, 0.7022], ["O", 0.5297, 0.2349, 0.8466], ["O", 0.895, 0.4258, 0.7774], ["Ti", 0.3822, 0.5965, 0.9678], ["Al", 0.95, 0.1309, 0.1901], ["O", 0.2767, 0.6561, 0.6775], ["O", 0.6354, 0.9356, 0.3175], ["O", 0.6727, 0.7194, 0.4781], ["O", 0.0447, 0.7899, 0.9382], ["O", 0.4551, 0.4637, 0.2148], ["Ti", 0.6721, 0.5672, 0.5454], ["O", 0.8678, 0.6816, 0.3356], ["Al", 0.6917, 0.1743, 0.151], ["O", 0.5324, 0.9025, 0.848], ["Ti", 0.9128, 0.2436, 0.4434], ["O", 0.2808, 0.8406, 0.5344], ["O", 0.8131, 0.9045, 0.4174], ["Ti", 0.9226, 0.9441, 0.5261], ["O", 0.3858, 0.2378, 0.5811], ["O", 0.2226, 0.9053, 0.0298], ["O", 0.177, 0.2792, 0.4356], ["O", 0.9009, 0.6381, 0.7787], ["O", 0.6239, 0.292, 0.2364], ["Ti", 0.6913, 0.0289, 0.4309], ["O", 0.3868, 0.4444, 0.7263], ["O", 0.9403, 0.0271, 0.6725], ["Ti", 0.9929, 0.1907, 0.9119], ["O", 0.3017, 0.4798, 0.52], ["Ti", 0.7163, 0.6694, 0.0661], ["O", 0.9547, 0.1953, 0.0564], ["O", 0.2778, 0.7001, 0.9104], ["O", 0.7334, 0.6019, 0.9289], ["O", 0.6741, 0.2687, 0.0314], ["O", 0.784, 0.2979, 0.3979], ["Ti", 0.1911, 0.9626, 0.1716], ["Ti", 0.5649, 0.3859, 0.1007], ["Ti", 0.6284, 0.3337, 0.3841], ["Ti", 0.6875, 0.9079, 0.8928], ["O", 0.8266, 0.8209, 0.8699], ["Al", 0.4127, 0.0048, 0.8409], ["O", 0.0788, 0.3074, 0.8692], ["O", 0.4724, 0.3779, 0.4304], ["O", 0.0627, 0.9568, 0.4687], ["O", 0.6375, 0.7327, 0.2246], ["O", 0.4265, 0.6378, 0.3437], ["O", 0.8559, 0.1981, 0.8273], ["Ti", 0.5525, 0.8973, 0.6792], ["Ti", 0.6869, 0.213, 0.8692], ["O", 0.4216, 0.269, 0.1209], ["O", 0.0452, 0.0089, 0.1898], ["Ti", 0.7602, 0.5217, 0.79], ["O", 0.2527, 0.4457, 0.2927], ["O", 0.0265, 0.4869, 0.2809]]}, "run_times": ["r²SCAN and HSE06 on the channel in our DFT code, 2 runs (3 to 12 atoms): 10 to 58 s each on 16 vCPUs (AMD EPYC).", "melt and quench of the film with PET-MAD, 16 runs (128 atoms): 1,087 to 7,118 s each on 4 vCPUs (AMD EPYC, Intel Xeon).", "relaxation of the sheet on the film with PET-MAD and D3, 16 runs (164 atoms): 238 to 1,160 s each on 4 vCPUs (AMD EPYC, Intel Xeon).", "r²SCAN+rVV10 relaxation of the stack in our DFT code, 16 runs (164 atoms): 81 to 197 s each on 16 vCPUs (AMD EPYC, Intel Xeon).", "melt, quench and vibrations of the glass with PET-MAD, on its energy's gradient, 6 runs (116 atoms): 3,878 to 4,154 s each on 4 vCPUs (AMD EPYC).", "r²SCAN relaxation of the glass in our DFT code, 6 runs (116 atoms): 166 to 371 s each on 16 vCPUs (AMD EPYC).", "levels of the glass in our DFT code, once with HSE06 and twice with dielectric-dependent PBE0, 6 runs (116 atoms): 384 to 989 s each on 16 vCPUs (AMD EPYC, Intel Xeon)."]}